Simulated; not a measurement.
{"formula": "ScPd2ZnGa2", "space_group": "P-3m1", "property": "plasma frequency and Fermi velocity", "method": {"name": "r²SCAN", "program": "The DFT code and BoltzTraP2 26.3.1", "known_error": "In our tests on 28 metals, its plasma frequencies missed the measured ones by 13% in the median and were mostly too high, most of all in the magnets Fe and FeSn, at 1.7 and 2.6 times the measured."}, "notes": ["BoltzTraP2 interpolated the bands from 231 irreducible k-points. The sums over the Fermi surface are at 300 K, without spin–orbit coupling. The plasma frequency is Drude's, unscreened. All electrons are taken to have one mean free path λ, which isn't calculated. Correlations that make electrons heavier are left out."], "structure": {"cell": {"a": 4.329, "c": 5.924}, "sites": [["Sc", "1a", 0, 0, 0], ["Pd", "2d", "1/3", "2/3", 0.2934], ["Zn", "1b", 0, 0, 0.5], ["Ga", "2d", "1/3", "2/3", 0.7464]], "relaxed_in": "r²SCAN", "starting_structure": "a calculated one from the Alexandria database"}, "values": {"plasma_frequency_eV": 5.63, "rms_fermi_velocity_1e5_m_per_s": 6.55, "resistivity_times_mean_free_path_1e-16_ohm_m2": 10.6, "lowest_plasma_frequency_eV": 5.18, "highest_plasma_frequency_eV": 5.84, "resistivity_times_mean_free_path_along_best_axis_1e-16_ohm_m2": 10.1, "resistivity_times_mean_free_path_along_worst_axis_1e-16_ohm_m2": 12.0}, "ground_state": {"method": "r²SCAN", "program": "dft", "energy_above_hull_meV_per_atom": 87, "magnetic_order": "none"}, "notes_on_the_results": {"notes": ["The plasma frequency is 5.84 eV in the ab plane and 5.18 along c, with a root mean square of 5.63. On their own k-mesh, these sums have 0.45 states per eV and atom at the Fermi level.", "The resistivity times λ is 10.1 × 10⁻¹⁶ Ω m² in the ab plane and 12.0 along c, with a harmonic mean of 10.6."]}, "run_times": {"this_property": ["r²SCAN single point with band energies, 3 runs (6 atoms, 486 k-points): from 13 s (bands at 101 k-points) to 27 s (bands at 320 k-points) on 4 vCPUs (AMD EPYC), summing to 56 s.", "BoltzTraP2, band interpolation and Boltzmann transport, 2 runs (6 atoms, 6 bands): 10 s (101 irreducible k-points) and 10 s (231 irreducible k-points) on 4 vCPUs (AMD EPYC).", "Together these used 5.1 vCPU-minutes."]}}